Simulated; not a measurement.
{"formula": "C16H17N3O4", "space_group": "P-1", "property": "Bader charges", "method": {"name": "r²SCAN+rVV10, with Bader's analysis of the density", "program": "our DFT code", "known_error": "In our tests on over 100 crystals, our DFT code's and VASP's mean charges of an element differed by 0.01 e in the median, and by about 0.3 e at most, in perchlorates, where our DFT code's match a calculation with all the electrons."}, "notes": ["Sites are numbered by element in the order of the structure's list, and are given only where an element's atoms differ by 0.05 e or more.", "A Bader charge is not an oxidation state: in a salt it's usually smaller, and in an alloy it also counts how the atoms share the space.", "Our own script averages the atoms' charges, and gives any maximum of the density on a bond between two like atoms of a non-metal or metalloid to those atoms."], "caution": "The crystal's structure or ground state is in some doubt; see the notes after the results.", "structure": {"cell": {"a": 6.433, "b": 10.534, "c": 11.297, "alpha": 75.4, "beta": 85.52, "gamma": 75.97}, "sites": [["C", "2i", 0.0132, 0.2473, 0.4899], ["C", "2i", 0.0337, 0.4007, 0.1616], ["C", "2i", 0.0885, 0.3145, 0.5696], ["C", "2i", 0.0944, 0.0823, 0.3674], ["C", "2i", 0.0974, 0.746, 0.9798], ["C", "2i", 0.1161, 0.2192, 0.0563], ["C", "2i", 0.1223, 0.8887, 0.6577], ["C", "2i", 0.1196, 0.4701, 0.2389], ["C", "2i", 0.1609, 0.1511, 0.4412], ["C", "2i", 0.1796, 0.5669, 0.874], ["C", "2i", 0.1792, 0.2948, 0.1254], ["C", "2i", 0.2042, 0.7223, 0.5407], ["C", "2i", 0.2434, 0.6402, 0.9453], ["C", "2i", 0.2708, 0.0999, 0.0268], ["C", "2i", 0.2718, 0.7893, 0.6151], ["C", "2i", 0.4533, 0.7391, 0.2387], ["H", "2i", 0.1481, 0.8037, 0.0347], ["H", "2i", 0.1904, 0.4396, 0.7034], ["H", "2i", 0.2068, 0.0062, 0.3312], ["H", "2i", 0.2611, 0.3009, 0.5771], ["H", "2i", 0.2489, 0.0908, 0.9347], ["H", "2i", 0.246, 0.0073, 0.0907], ["H", "2i", 0.2968, 0.4858, 0.8474], ["H", "2i", 0.329, 0.1282, 0.4634], ["H", "2i", 0.3172, 0.6453, 0.5057], ["H", "2i", 0.3432, 0.2694, 0.1556], ["H", "2i", 0.2863, 0.7812, 0.2609], ["H", "2i", 0.4087, 0.6144, 0.9734], ["H", "2i", 0.4356, 0.1047, 0.0366], ["H", "2i", 0.4368, 0.7637, 0.643], ["H", "2i", 0.4653, 0.7331, 0.1428], ["H", "2i", 0.4484, 0.1933, 0.7508], ["H", "2i", 0.4363, 0.5525, 0.3098], ["O", "2i", 0.0635, 0.0492, 0.7701], ["O", "2i", 0.3143, 0.4524, 0.2514], ["O", "2i", 0.3919, 0.9519, 0.7352], ["O", "2i", 0.469, 0.3896, 0.6815], ["N", "2i", 0.0266, 0.4481, 0.7019], ["N", "2i", 0.0491, 0.6122, 0.3716], ["N", "2i", 0.197, 0.9674, 0.7265]], "relaxed_in": "r²SCAN+rVV10", "starting_structure": "a measured one from the Crystallography Open Database"}, "values": {"mean_charges_e": {"C": 0.16, "H": 0.12, "O": -0.86, "N": -0.43}, "charges_of_unlike_sites_e": {"C1": -0.01, "C2": -0.03, "C3": 0.66, "C4": 0.02, "C5": -0.05, "C6": 0.0, "C7": 0.24, "C8": 1.47, "C9": -0.02, "C10": -0.03, "C11": -0.04, "C12": -0.01, "C13": -0.03, "C14": -0.02, "C15": 0.0, "C16": 0.47, "H1": 0.05, "H2": 0.52, "H3": 0.12, "H4": 0.09, "H5": 0.05, "H6": 0.03, "H7": 0.07, "H8": 0.06, "H9": 0.12, "H10": 0.08, "H11": 0.05, "H12": 0.05, "H13": 0.02, "H14": 0.12, "H15": 0.0, "H16": 0.04, "H17": 0.64, "O1": -0.5, "O2": -1.23, "O3": -0.51, "O4": -1.2, "N1": -0.87, "N2": -0.75, "N3": 0.33}, "mean_basin_volumes_Å3": {"C": 9.8, "H": 5.9, "O": 16.4, "N": 11.1}}, "ground_state": {"method": "r²SCAN+rVV10", "program": "our DFT code", "energy_above_hull_meV_per_atom": 289, "magnetic_order": "none"}, "notes_on_the_results": {"notes": ["The remaining notes are on the crystal's structure and ground state.", "Its volume ends 9% smaller than in the measured structure from which it began. The calculation leaves out thermal and zero-point expansion.", "In our tests on crystals of molecules, so narrow a gap in r²SCAN+rVV10 was typically 25 to 40% narrower than HSE06's, which may itself be too narrow."]}, "run_times": {"this_property": ["Our DFT code, r²SCAN+rVV10 single point with Bader charges (80 atoms, 72 k-points): 42 s on 16 vCPUs (AMD EPYC)."]}}